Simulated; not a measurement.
{"formula": "ScP5", "space_group": "P2_1/m", "property": "phonon spectrum", "method": {"name": "harmonic phonons by finite displacements in r²SCAN", "program": "The DFT code for the forces and phonopy 4.13 for the interpolation, with our own scripts for the force constants and sums", "known_error": "In our tests of r²SCAN on insulators without moments, the highest optical frequency at Γ, without any longitudinal shift, was typically 1.3% from the measured one (91 crystals) and the entropy at 298 K 1.2% (62), with nine in ten within about 6 and 4%, but one soft polar mode was 30% too low."}, "notes": ["The force constants are from frozen waves at 8 distinct wavevectors, on a superlattice that is at least 9 Å across.", "The LO–TO splitting is from Born charges and ε∞ found by perturbation theory with r²SCAN.", "On a superlattice under 10 Å across the displacements may be off by 5% or more, since it has few of the long waves on which they rest.", "The sums over the modes are given whether or not the crystal survives to each temperature, and leave out anharmonicity and thermal expansion.", "An instability between the calculated wavevectors could be missed, as could a weak one to a uniform strain.", "The Debye temperature is that of a Debye spectrum with the same mean frequency, and can lie far from the usual one, which rests on the sound waves.", "The dispersion's lines are in the reciprocal axes of the conventional cell, and run from Γ up to the wave that doubles the primitive cell. A point with * is interpolated, which is least sure for the lowest branches, and can make a real mode imaginary. At ζ = 0 the longitudinal modes have their shift for that direction. On a superlattice under 10 Å across, a low mode with * can be off by half or more, as one was in our test of HfVGe.", "Wavevectors q are in the reciprocal axes of the conventional cell."], "caution": "The crystal's structure or ground state is in some doubt; see the notes after the results.", "structure": {"cell": {"a": 4.824, "b": 9.172, "c": 5.213, "beta": 103.18}, "sites": [["Sc", "2e", -0.0054, 0.25, 0.3465], ["P", "2e", 0.2624, 0.25, 0.8835], ["P", "4f", 0.2778, 0.5273, 0.4045], ["P", "4f", 0.3825, 0.5949, 0.04]], "relaxed_in": "r²SCAN", "starting_structure": "a calculated one, made by putting other elements into a structure from the Materials Project or the Crystallography Open Database and relaxing it with the learned potential PET-OMat"}, "values": {"has_imaginary_modes": false, "highest_frequency_cm-1": 511, "optical_frequencies_at_gamma_cm-1": [119, 132, 141, 147, 165, 171, 180, 180, 191, 206, 216, 216, 244, 248, 253, 255, 258, 279, 289, 294, 309, 411, 432, 438, 442, 446, 449, 469, 474, 483, 487, 492, 511], "frequencies_at_zone_boundary_cm-1": {"q = (0, 1/2, 0)": [69, 69, 72, 72, 127, 127, 166, 166, 170, 170, 188, 188, 212, 212, 237, 237, 246, 246, 257, 257, 280, 280, 302, 302, 424, 424, 439, 439, 447, 447, 473, 473, 485, 485, 499, 499], "q = (1/2, 0, 0)": [95, 98, 107, 134, 136, 145, 151, 154, 158, 164, 192, 192, 195, 196, 209, 212, 224, 249, 270, 271, 281, 296, 301, 328, 408, 434, 434, 436, 451, 452, 470, 480, 490, 491, 491, 508], "q = (1/2, 1/2, 0)": [102, 102, 131, 131, 140, 140, 150, 150, 181, 181, 189, 189, 196, 196, 200, 200, 233, 233, 258, 258, 293, 293, 315, 315, 420, 420, 437, 437, 451, 451, 477, 477, 489, 489, 498, 498], "q = (0, 0, 1/2)": [111, 118, 120, 136, 140, 150, 160, 161, 171, 184, 188, 188, 201, 202, 216, 225, 240, 247, 251, 264, 288, 288, 307, 313, 415, 424, 436, 442, 445, 454, 463, 478, 486, 488, 492, 498], "q = (1/2, 0, 1/2)": [112, 121, 127, 129, 135, 139, 151, 157, 172, 173, 182, 184, 204, 204, 231, 232, 252, 255, 260, 272, 289, 291, 293, 308, 416, 426, 437, 437, 443, 461, 466, 477, 486, 486, 487, 500], "q = (1/2, 1/2, 1/2)": [117, 117, 135, 135, 149, 149, 155, 155, 168, 168, 187, 187, 199, 199, 227, 227, 253, 253, 263, 263, 293, 293, 297, 297, 422, 422, 437, 437, 451, 451, 472, 472, 485, 485, 493, 493], "q = (0, 1/2, 1/2)": [129, 129, 132, 132, 138, 138, 160, 160, 173, 173, 196, 196, 206, 206, 218, 218, 244, 244, 263, 263, 274, 274, 309, 309, 422, 422, 441, 441, 446, 446, 471, 471, 488, 488, 493, 493]}, "dispersion_cm-1": {"(ζ, 0, 0)": {"ζ = 0": [0, 0, 0, 119, 132, 141, 147, 165, 171, 180, 189, 193, 206, 216, 216, 246, 248, 253, 255, 258, 279, 291, 294, 309, 411, 432, 438, 442, 446, 449, 469, 474, 485, 487, 492, 511], "ζ = 1/4*": [64, 69, 105, 112, 135, 139, 147, 154, 167, 168, 188, 190, 195, 215, 217, 222, 238, 244, 272, 276, 281, 285, 294, 321, 410, 433, 437, 437, 448, 452, 469, 477, 486, 491, 491, 510], "ζ = 1/2": [95, 98, 107, 134, 136, 145, 151, 154, 158, 164, 192, 192, 195, 196, 209, 212, 224, 249, 270, 271, 281, 296, 301, 328, 408, 434, 434, 436, 451, 452, 470, 480, 490, 491, 491, 508]}, "(0, ζ, 0)": {"ζ = 0": [0, 0, 0, 120, 132, 141, 147, 165, 171, 180, 180, 191, 206, 216, 217, 244, 248, 255, 257, 267, 279, 289, 294, 309, 411, 435, 438, 442, 446, 449, 469, 474, 483, 487, 492, 511], "ζ = 1/4*": [34, 36, 70, 102, 104, 155, 162, 165, 169, 173, 180, 191, 205, 219, 224, 239, 249, 251, 260, 262, 280, 283, 297, 307, 415, 432, 438, 441, 446, 448, 470, 474, 484, 487, 494, 507], "ζ = 1/2": [69, 69, 72, 72, 127, 127, 166, 166, 170, 170, 188, 188, 212, 212, 237, 237, 246, 246, 257, 257, 280, 280, 302, 302, 424, 424, 439, 439, 447, 447, 473, 473, 485, 485, 499, 499]}, "(0, 0, ζ)": {"ζ = 0": [0, 0, 0, 119, 132, 141, 147, 165, 171, 180, 181, 191, 206, 216, 216, 245, 248, 253, 255, 258, 279, 294, 294, 309, 411, 432, 438, 442, 446, 449, 469, 474, 485, 487, 492, 511], "ζ = 1/4*": [64, 68, 108, 139, 141, 148, 153, 153, 169, 170, 181, 184, 201, 211, 231, 236, 239, 249, 256, 270, 277, 296, 300, 305, 412, 429, 439, 440, 443, 453, 467, 475, 484, 490, 490, 505], "ζ = 1/2": [111, 118, 120, 136, 140, 150, 160, 161, 171, 184, 188, 188, 201, 202, 216, 225, 240, 247, 251, 264, 288, 288, 307, 313, 415, 424, 436, 442, 445, 454, 463, 478, 486, 488, 492, 498]}}, "density_of_states": {"bin_width_cm-1": 40, "percent_of_modes": [0, 1, 6, 14, 15, 11, 10, 10, 0, 0, 10, 12, 11]}, "mean_frequency_cm-1": 287, "mean_frequency_by_element_cm-1": {"Sc": 196, "P": 305}, "debye_temperature_of_the_mean_frequency_K": 550, "widest_gap_cm-1": 80, "branch_groups": [{"branches": 24, "range_cm-1": [0, 328], "kinetic_energy_percent": {"P": 75, "Sc": 25}}, {"branches": 12, "range_cm-1": [408, 511], "kinetic_energy_percent": {"P": 100}}], "zero_point_energy_meV_per_atom": 53.3, "vibrational_free_energy_meV_per_atom": {"50 K": 53, "100 K": 52, "200 K": 42, "298 K": 23, "600 K": -73, "1000 K": -258}, "vibrational_entropy_J_per_K_mol_atoms": {"50 K": 1.0, "100 K": 5.1, "200 K": 14.4, "298 K": 22.1, "600 K": 37.9, "1000 K": 50.3}, "isochoric_heat_capacity_J_per_K_mol_atoms": {"50 K": 2.9, "100 K": 9.4, "200 K": 17.5, "298 K": 20.9, "600 K": 23.8, "1000 K": 24.5}, "isochoric_specific_heat_at_298_K_J_per_g_K": 0.627, "mean_on_site_force_constant_N_per_m": {"Sc": 112, "P": 204}, "rms_displacement_along_one_axis_at_298_K_Å": {"Sc": 0.08, "P": 0.08}, "rms_displacement_along_one_axis_at_0_K_Å": {"Sc": 0.046, "P": 0.048}, "rms_displacement_by_axis_at_298_K_Å": {"Sc": {"a": 0.088, "b": 0.078, "c": 0.077}, "P": {"a": 0.08, "b": 0.079, "c": 0.079}}}, "ground_state": {"method": "r²SCAN", "program": "dft", "energy_above_hull_meV_per_atom": 44, "magnetic_order": "none"}, "notes_on_the_results": {"notes": ["The optical frequencies at Γ are without the shift of the longitudinal modes, which takes none above the highest.", "The zone's boundary is listed only where a wave doubles the cell. The softest mode there has 78% of its kinetic energy on P and 22% on Sc.", "The remaining notes are on the crystal's structure and ground state.", "In r²SCAN, a gap as narrow as this crystal's is often half the real one, or less."]}, "run_times": {"this_property": ["r²SCAN single point, 87 runs: from 9 s (12 atoms, 320 k-points) to 57 s (24 atoms, 160 k-points) on 16 vCPUs, summing to 44 min.", "r²SCAN DFPT permittivity and Born charges with their ground state (12 atoms, 100 k-points, further k-points of its own for the field's response): 70 s on 16 vCPUs (AMD EPYC).", "phonopy, phonon spectrum and thermal properties from given force constants (12 atoms): 6 s on 4 vCPUs (Intel Xeon).", "phonopy, phonon density of states from given force constants (12 atoms): 3 s on 4 vCPUs (Intel Xeon).", "phonopy, phonon dispersion from given force constants (12 atoms): 2 s on 4 vCPUs (Intel Xeon).", "Together these used 12 vCPU-hours."]}}